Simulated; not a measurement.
{"formula": "CuZnSi4O10", "space_group": "P4/ncc", "property": "refractive index and optical absorption", "method": {"name": "r²SCAN by independent particles, moved to HSE06's gap, without excitons, local fields, phonons or spin–orbit coupling", "program": "dft", "known_error": "We have no test on magnets, and in our tests on 54 other crystals with direct gaps over 1.2 eV, it missed the refractive index measured below the gap by 3% on average."}, "notes": ["The onsets share the error of HSE06's gap. In our tests on nine magnetic oxides of copper, HSE06's gap was always wider than the measured one, by 1.4 eV on average.", "The remaining notes are on the crystal's structure and ground state.", "r²SCAN can choose the wrong magnetic order, or give one to a crystal that really has none."], "caution": "Some of these results are doubtful; see the notes after them.", "values": {"refractive_index_at_long_wavelengths": 1.62, "electronic_permittivity": 2.64, "refractive_index_at_589_nm": 1.64, "refractive_index_at_589_nm_by_polarisation": {"across c": 1.66, "along c": 1.6}, "birefringence_at_long_wavelengths": 0.045, "birefringence_at_589_nm": 0.052, "abbe_number": 58, "onset_of_direct_absorption_at_1_per_μm_eV": 4.38, "onset_above_band_gap_eV": 0.01, "onset_of_direct_absorption_at_10_per_μm_eV": 5.02, "direct_absorption_at_589_nm_per_μm": 0, "efficiency_of_an_ideal_solar_cell_0.5_μm_thick_by_direct_absorption_percent": 0.0}, "structure": {"origin_choice": 2, "cell": {"a": 7.152, "c": 14.722}, "sites": [["Cu", "4c", 0.25, 0.25, 0.0697], ["Zn", "4b", 0.75, 0.25, 0], ["Si", "16g", 0.0114, 0.5859, 0.1439], ["O", "8f", 0.5571, 0.4429, 0.25], ["O", "16g", 0.0022, 0.692, 0.6239], ["O", "16g", 0.0125, 0.6686, 0.4257]], "relaxed_in": "r²SCAN", "starting_structure": "a calculated one from the Alexandria database"}, "ground_state": {"method": "r²SCAN", "program": "dft", "energy_above_hull_meV_per_atom": 72, "magnetic_order": "antiferromagnetic", "kind_of_order_is_decided_in_this_method": false}, "notes_on_the_results": {"notes": ["Every transition is moved up by 2.33 eV, which makes the least direct gap 4.37 eV, as in HSE06. That is also its band gap.", "The transition across r²SCAN's least direct gap, at Γ, is forbidden or nearly so: its Kane energy 2|p|²/m is under 0.01 eV. No transition at that point up to 3.0 eV higher has a mean Kane energy of 1 eV.", "The polarisations' onsets lie close together: their spread, from where one reaches 1 per μm to where all do, is 0.01 eV.", "Up to 11 eV, the mean ε₂, smoothed by 0.1 eV, has 5 peaks, of which the lowest in energy and the most prominent are 0.27 at 5.0 eV, 0.65 at 5.8 eV, 0.67 at 6.3 eV and 1.5 at 10.4 eV.", "The shift exceeds the gap that it corrects, so the strength of the absorption near the edge is uncertain. Where that absorption is strong, the index is uncertain too, even at long wavelengths. In a magnet one shift for all transitions is crude, and those within an ion's own shell, which colour many such crystals, are missing.", "The remaining notes are on the crystal's structure and ground state.", "The magnetic order is undecided, since the lowest states are too close to rank with confidence.", "The gap depends on the order: in r²SCAN and on the same k-points, another state, with a net moment of 0.5 μB per formula unit, has a gap that is 0.22 eV narrower.", "Without a U, the gap in r²SCAN of a compound with moments on an open d shell can be several times too narrow."]}, "run_times": {"this_property": ["HSE06 single point with band energies (64 atoms, 8 k-points, bands at 3 k-points, spin-polarised): 56 s on 32 vCPUs (AMD EPYC).", "r²SCAN single point with independent-particle optics (64 atoms, 64 k-points, 385 bands, k·p interpolation between the k-points, spin-polarised): 4.4 min on 16 vCPUs (Intel Xeon).", "r²SCAN single point with independent-particle optics (64 atoms, 64 k-points, 1 k-point for the optics, 86 empty bands, spin-polarised): 3.0 min on 16 vCPUs (AMD EPYC).", "Together these used 2.5 vCPU-hours."]}}